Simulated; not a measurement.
{"formula": "Y3NiN", "space_group": "Cmcm", "property": "plasma frequency and Fermi velocity", "method": {"name": "r²SCAN", "program": "The DFT code and BoltzTraP2 26.3.1", "known_error": "In our tests on 28 metals, its plasma frequencies missed the measured ones by 13% in the median and were mostly too high, most of all in the magnets Fe and FeSn, at 1.7 and 2.6 times the measured."}, "notes": ["BoltzTraP2 interpolated the bands from 256 irreducible k-points. The sums over the Fermi surface are at 300 K, without spin–orbit coupling. The plasma frequency is Drude's, unscreened. All electrons are taken to have one mean free path λ, which isn't calculated. Correlations that make electrons heavier are left out.", "These are the figures of the magnetic order that is given, and can change much with that order."], "structure": {"cell": {"a": 3.549, "b": 12.226, "c": 9.258}, "sites": [["Y", "4c", 0, 0.0701, 0.25], ["Y", "8f", 0, 0.3718, 0.0647], ["Ni", "4c", 0, 0.7463, 0.25], ["N", "4a", 0, 0, 0]], "relaxed_in": "r²SCAN", "starting_structure": "a calculated one from the Alexandria database"}, "values": {"plasma_frequency_eV": 2.03, "rms_fermi_velocity_1e5_m_per_s": 2.33, "resistivity_times_mean_free_path_1e-16_ohm_m2": 30.0, "lowest_plasma_frequency_eV": 0.69, "highest_plasma_frequency_eV": 2.58, "resistivity_times_mean_free_path_along_best_axis_1e-16_ohm_m2": 19.0, "resistivity_times_mean_free_path_along_worst_axis_1e-16_ohm_m2": 200}, "ground_state": {"method": "r²SCAN", "program": "dft", "energy_above_hull_meV_per_atom": null, "magnetic_order": "antiferromagnetic", "kind_of_order_is_decided_in_this_method": false}, "notes_on_the_results": {"notes": ["The plasma frequency is 2.58 eV along c, 2.29 along a and 0.69 along b, with a root mean square of 2.03. On their own k-mesh, these sums have 0.59 states per eV and atom at the Fermi level.", "The resistivity times λ is 19.0 × 10⁻¹⁶ Ω m² along c, 23.7 along a and 200 along b, with a harmonic mean of 30.0.", "The remaining notes are on the crystal's structure and ground state.", "The magnetic order is undecided, since the lowest states are too close to rank with confidence. The spin density's absolute value adds up to 1.32 μB per formula unit, and the moments within atomic spheres, without their signs, to 0.33. Before it's relaxed, this state lies 8.3 meV per atom below the one without spin. Another pattern of the spins is too close in energy to rank, so the pattern is in doubt, and with it the bands near the Fermi level. DFT often gives a metal weak moments that the real one lacks, so this one's may not be real.", "The lowest ferrimagnetic state lies 1.2 meV per atom above this one, with the full k-points and before either is relaxed.", "The energy above the hull has no value, since the competing phases weren't searched for spins that no one atom holds, which could lower them too. The crystal's state without spin lies at least 108 meV per atom above the hull, by our list of measured and predicted phases in the same method, and perhaps much more."]}, "run_times": {"this_property": ["r²SCAN single point with band energies (20 atoms, 216 k-points, bands at 44 k-points, spin-polarised): 5.9 min on 4 vCPUs (Intel Xeon).", "r²SCAN single point with band energies, 4 runs (20 atoms, 216 k-points, spin-polarised): from 94 s to 3.5 min (both of those: bands at 320 k-points) on 16 vCPUs (Intel Xeon), summing to 8.5 min.", "BoltzTraP2, band interpolation and Boltzmann transport, 3 runs (20 atoms): from 6 s (26 bands, 44 irreducible k-points) to 7 s (28 bands, 105 irreducible k-points) on 4 vCPUs (AMD EPYC), summing to 19 s.", "Together these used 2.7 vCPU-hours."]}}